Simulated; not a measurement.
{"what": "The least recoil energy that knocks TiF off a surface, as in sputtering and in the ion step of plasma atomic layer etching", "surface": "bare TiN(100), then modified (added F: 6 in the cell, or 8.4 per nm²)", "kick": "It's given to the group TiF, led by its Ti, along the outward normal. All its atoms get the same velocity, whereas a real collision usually hits one. Of a recoil of the Ti alone, only 72% would be the motion of the group as a whole, so its threshold could be quite different.", "series": "Other records change the material, its ending, the modifier, its coverage, the kicked atoms or the angle.", "method": "Born–Oppenheimer molecular dynamics in plane-wave PAW DFT, with r²SCAN in VASP, a cutoff of 400 eV and no dipole correction. It has a shifted 2×2 mesh, Gaussian smearing of 0.2 eV, whose free energy it follows, and the PAW files F, N and Ti_pv.", "search": "The kicked atoms are given one common velocity, and the rest start still, at 0 K. Velocity Verlet moves them on VASP's forces, with no thermostat and a time step that keeps each move under about 0.1 Å. As bonds stretch, the electrons are solved again from spin-polarised starts, and a lower state is taken. A trial near the threshold then goes back to about where that state became the lower. The energy that it still gains is added to the outward motion of the kicked atoms and their ligands. A trial ends once the leading atom has turned back, or has come clear, with whatever it carries, by 2.5 Å more than the covalent radii's sum and at least 4 Å, or by 0.8 Å less once it's over the whole slab and pulled by under 0.2 eV/Å. One that does neither in 1.6 ps or 700 steps, or that nears the slab's next image, counts as not leaving. One that is clear counts as leaving if it has energy to spare. That is its kinetic energy along the normal, less the binding that remains and the numerical drift of the total energy, of which a hot molecule, or one with atoms that weren't kicked, is charged only its rise's share. The binding comes from the slab and the fragment calculated apart, each neutral and as it stands. Kicks are tried until one that takes it off and one that doesn't lie within 6%. That assumes that a stronger kick never does less, which can fail where the atom runs into others or can take them with it. Where that seemed likely, a weaker kick was tried too.", "limits": "This is one site and one direction, and counts only the first flight. What leaves is taken to be neutral, and the electrons stay in their lowest state that was found. Their total spin is free to change, which a real flight may be too quick for, and would then cost more. There are no vibrations, which would spread the threshold, and no spin–orbit coupling, which would lower it for a heavy open-shell atom. It isn't the ion energy at which sputtering begins, since an ion passes on only part of its energy, and that has to be turned outwards.", "check_against_measurements": "Three thresholds in r²SCAN were checked against electron-beam damage. A threshold's largest part is the energy to free an atom, which was checked by 24 elements' cohesive energies, without zero-point or spin–orbit terms. In r²SCAN those are a mean of 0.36 eV (6%) off, and the differences between elements 0.51 eV (25%), of which 94% have the right sign. The three thresholds meet the marks that were set beforehand, and those differences miss theirs, of 20%. Neither check has a surface of this sort, so it's unchecked.", "slab": "Ti₃₂F₆N₃₂, over 71 Å². The slab was cut from the bulk crystal, with 4 atomic layers. The lowest 2 are held at the bulk's places. The modified layer is the lowest, in r²SCAN+rVV10 in our DFT code, of those that learned potentials proposed after 6,293 trial structures. A plasma leaves a layer that is less ordered, and often thicker. Its lattice is r²SCAN+rVV10's, from our DFT code. Its free atoms were relaxed in r²SCAN in VASP, to a largest force of 0.03 eV/Å.", "threshold_in_r²SCAN": {"eV": 10.5, "between_eV": [10.4, 10.97], "found": "where the spare energy vanishes, by interpolation", "the_Ti_leaves_just_above_it_as": "TiF", "ratio_to_the_frozen_removal_energy": 1.27, "note": "After a kick of 10.4 eV, TiF comes clear, but too slowly along the normal to get away. It then still has 0.6 eV of sideways motion, and wasn't followed further, so it might bounce off, and a kick under this threshold remove it in the end."}, "the_kicked_atoms": {"about": "In r²SCAN, before the kick. Bonds are judged by distance, up to 1.25 times the covalent radii's sum, but none is counted between a compound's cations, and only one for an H on a non-metal. Bader's charges scatter by about 0.1 e between like atoms.", "kicked_mass_Da": 66.9, "depth_of_the_Ti_under_the_highest_atom_Å": 1.77, "bonds_to_the_rest_Å": {"Ti–N": [2.13, 2.13, 2.13, 2.13, 2.34]}, "bonds_within_the_group_Å": {"Ti–F": [1.77]}, "Bader_charges_e": {"the_kicked_Ti": 2.04, "the_whole_group": 1.45, "mean_of_the_atoms_that_hold_it": {"N": -1.65}}}, "frozen_removal_energy": {"about": "The energy to take the kicked atoms far away with every atom frozen, theirs and the slab's, as single points on the r²SCAN structure. The slab and the free atoms are each neutral, and each the lowest that a few starting spins led to. The other methods start from r²SCAN's electronic states, and only rVV10 has long-range dispersion. Nothing relaxes, so it's more than a desorption energy.", "eV": {"r²SCAN": 8.25, "r²SCAN+rVV10": 8.63, "PBEsol": 9.14, "RPBE": 7.37}, "the_methods": "agree that it costs energy", "spread_eV": 1.77, "spread_%_of_r²SCAN's": 21.4, "moments_in_r²SCAN_μB": {"free TiF": 3, "the slab that is left": 0.0}}, "trials_in_r²SCAN": [{"kick_eV": 10.4, "outcome": "TiF comes clear, but would fall back", "after_fs": 253, "steps_calculated": 104, "highest_rise_of_the_group's_centre_Å": 5.69, "kinetic_energy_along_the_normal_eV": 0.16, "binding_that_remains_eV": 0.41, "spare_eV": -0.23, "gained_by_changes_of_spin_state_eV": 0.04, "drift_of_the_total_energy_%_of_the_kick": -0.4}, {"kick_eV": 10.97, "outcome": "TiF leaves", "after_fs": 189, "steps_calculated": 84, "highest_rise_of_the_group's_centre_Å": 5.91, "kinetic_energy_along_the_normal_eV": 1.21, "binding_that_remains_eV": 0.37, "spare_eV": 0.87, "gained_by_changes_of_spin_state_eV": 0.04, "drift_of_the_total_energy_%_of_the_kick": -0.3}, {"kick_eV": 11.85, "outcome": "TiF leaves", "after_fs": 159, "steps_calculated": 71, "highest_rise_of_the_group's_centre_Å": 5.96, "kinetic_energy_along_the_normal_eV": 2.63, "binding_that_remains_eV": 0.47, "spare_eV": 2.15, "gained_by_changes_of_spin_state_eV": 0.3, "drift_of_the_total_energy_%_of_the_kick": 0.2}], "the_slowest_flight_that_left": {"about": "In r²SCAN, after the kick of 10.97 eV. The rise, the kinetic energy and the pull are along the normal, for the centre of mass of the kicked atoms with any ligands that hung on them, less any that have broken away. Their moment is that within the PAW spheres, which hold only part of it.", "columns": ["fs", "rise_Å", "kinetic_energy_eV", "the_cell's_potential_energy_eV", "pull_back_eV_per_Å", "moment_μB"], "rows": [[9.38, 0.52, 10.23, 0.71, 2.61, 0.0], [19.57, 1.05, 8.49, 2.26, 3.81, 0.78], [30.59, 1.56, 6.5, 4.14, 3.83, 1.13], [43.28, 2.08, 5.1, 5.2, 1.72, 1.6], [55.18, 2.52, 4.49, 5.38, 1.11, 1.74], [70.03, 3.04, 4.04, 6.14, 0.88, 1.72], [85.65, 3.55, 3.44, 5.91, 1.55, 1.7], [102.09, 4.04, 2.61, 6.71, 1.83, 1.74], [121.74, 4.53, 1.86, 7.47, 1.09, 1.84], [144.2, 5.03, 1.54, 8.11, 0.49, 1.89], [169.46, 5.54, 1.31, 8.02, 0.38, 1.89]], "hardest_pull_eV_per_Å": 3.95, "at_a_rise_of_Å": 1.39, "as_TiF_comes_clear": {"angle_from_the_normal_deg": 32, "kinetic_energy_of_its_sideways_motion_eV": 0.46, "kinetic_energy_of_its_rotation_and_vibration_eV": 0.03, "kinetic_energy_of_the_slab_eV": 1.27, "largest_move_of_an_atom_of_the_slab_Å": 0.61}}, "tests_of_the_method": {"The frozen removal energy in r²SCAN on a shifted 4×4 mesh": {"eV": 8.36, "difference_eV": 0.1, "difference_%": 1.3}}, "structure": {"about": "In Å, with atoms counted from 0.", "cell": [[8.449, 0.0, 0.0], [0.0, 8.449, 0.0], [0.0, 0.0, 22.3]], "symbols": ["Ti", "Ti", "Ti", "Ti", "Ti", "Ti", "Ti", "Ti", "N", "N", "N", "N", "N", "N", "N", "N", "Ti", "Ti", "Ti", "Ti", "Ti", "Ti", "Ti", "Ti", "N", "N", "N", "N", "N", "N", "N", "N", "Ti", "Ti", "Ti", "Ti", "N", "N", "N", "N", "Ti", "N", "N", "Ti", "Ti", "Ti", "Ti", "N", "N", "N", "Ti", "N", "N", "F", "Ti", "Ti", "N", "F", "F", "F", "N", "Ti", "Ti", "Ti", "N", "N", "Ti", "N", "F", "F"], "positions": [[2.112, 4.224, 2.0], [4.224, 6.336, 2.0], [2.112, 0.0, 2.0], [4.224, 2.112, 2.0], [6.336, 4.224, 2.0], [0.0, 6.336, 2.0], [6.336, 0.0, 2.0], [0.0, 2.112, 2.0], [4.224, 4.224, 2.0], [6.336, 6.336, 2.0], [4.224, 0.0, 2.0], [6.336, 2.112, 2.0], [0.0, 4.224, 2.0], [2.112, 6.336, 2.0], [0.0, 0.0, 2.0], [2.112, 2.112, 2.0], [4.224, 4.224, 4.112], [6.336, 6.336, 4.112], [4.224, 0.0, 4.112], [6.336, 2.112, 4.112], [0.0, 4.224, 4.112], [2.112, 6.336, 4.112], [0.0, 0.0, 4.112], [2.112, 2.112, 4.112], [6.336, 4.224, 4.112], [0.0, 6.336, 4.112], [6.336, 0.0, 4.112], [0.0, 2.112, 4.112], [2.112, 4.224, 4.112], [4.224, 6.336, 4.112], [2.112, 0.0, 4.112], [4.224, 2.112, 4.112], [6.336, 4.224, 6.252], [0.0, 6.31, 6.256], [6.336, 0.0, 6.272], [0.0, 2.139, 6.256], [0.0, 4.224, 6.279], [2.112, 6.339, 6.281], [0.0, 0.0, 6.257], [2.112, 2.11, 6.281], [2.112, 6.34, 8.622], [2.112, 4.224, 8.334], [4.224, 6.347, 8.338], [10.561, 0.0, 6.272], [4.224, 2.139, 6.256], [10.561, -4.224, 6.252], [4.224, -2.139, 6.256], [4.224, 0.0, 6.257], [4.224, -4.224, 6.279], [6.336, -2.11, 6.281], [6.336, -2.109, 8.622], [8.449, -2.102, 8.338], [2.112, 0.0, 8.342], [2.112, -2.022, 10.39], [0.0, 4.224, 8.592], [2.112, 2.109, 8.623], [4.224, 2.102, 8.338], [4.224, 4.223, 10.359], [2.112, 2.02, 10.391], [0.0, 4.223, 10.36], [6.336, 2.11, 6.281], [4.224, 0.0, 8.261], [6.337, 2.109, 8.623], [4.224, -4.225, 8.592], [8.449, 2.102, 8.338], [6.336, -4.225, 8.334], [0.0, 0.0, 8.261], [6.336, 0.0, 8.342], [-2.112, 2.02, 10.391], [-2.112, 6.427, 10.39]], "held_atoms": [0, 1, 2, 3, 4, 5, 6, 7, 8, 9, 10, 11, 12, 13, 14, 15, 16, 17, 18, 19, 20, 21, 22, 23, 24, 25, 26, 27, 28, 29, 30, 31], "kicked_atoms": [40, 53], "direction_of_the_kick": [0, 0, 1], "moves_of_over_0.2_Å_by_the_end_of_the_trial_at_10.97_eV": {"Ti 32": [0.0, 0.08, 0.27], "Ti 40": [-0.01, -1.64, 6.1], "Ti 50": [0.0, 0.08, 0.21], "F 53": [0.0, -0.31, 5.44], "Ti 54": [0.29, 0.36, 0.21], "Ti 55": [0.0, -0.08, 0.24], "F 57": [-0.36, 0.45, 0.17], "F 58": [0.0, 0.07, 0.28], "F 59": [0.36, 0.46, 0.18], "Ti 62": [0.0, 0.16, 0.24], "Ti 63": [-0.29, 0.36, 0.21], "F 68": [0.0, 0.18, 0.26], "F 69": [0.0, 0.03, 0.25]}}, "run_times": ["r²SCAN relaxation in VASP (70 atoms): 1,468 s on 32 vCPUs (AMD EPYC).", "single point in VASP (r²SCAN), 7 runs (68 to 70 atoms): 139 to 1,208 s each on 32 vCPUs (AMD EPYC, Intel Xeon).", "single points of a free atom or molecule in VASP, in several spin states (r²SCAN), 4 runs (2 atoms): 198 to 429 s each on 16 vCPUs (AMD EPYC, Intel Xeon).", "a leg of a r²SCAN trajectory in VASP, 14 runs (70 atoms): 2,619 to 6,575 s each on 32 vCPUs (AMD EPYC, Intel Xeon).", "single points in VASP (r²SCAN, r²SCAN+rVV10, PBEsol, RPBE), 2 runs (68 to 70 atoms): 249 to 318 s each on 32 vCPUs (AMD EPYC).", "single points of a free atom or molecule in VASP, in several spin states (r²SCAN, r²SCAN+rVV10, PBEsol, RPBE) (2 atoms): 314 s on 16 vCPUs (AMD EPYC).", "r²SCAN single point in VASP, with Bader's charges by critic2 (70 atoms): 144 s on 32 vCPUs (AMD EPYC)."]}